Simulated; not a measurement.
{"formula": "Ca2AgGa3", "space_group": "Fmmm", "property": "orbital make-up of the electronic states", "method": {"name": "r²SCAN, with Löwdin's projections of the states", "program": "our DFT code", "known_error": "In our tests on 61 crystals, our DFT code and VASP agreed within 0.05 eV on a centre and 1 point on a share nine times in ten, but another choice of orbitals often changes a share by 10 to 60% of itself, and typically moves a centre by 0.1 eV, or by 0.3 for an early metal's d and 0.7 for a metal's p."}, "notes": ["Our DFT code projects the states on free atoms' orbitals, made orthogonal by Löwdin's method, and our own script averages over energy, so counts and shares are approximate.", "A shell's centre is the mean energy of the middle 80% of its filled states, over all its element's atoms, and its marks are the means around their 10% and 90% points. Its count includes its share of the bonds, so a formally empty shell has one too.", "Energies are from the Fermi level, and states are counted down to −12 eV, or −17 for Ga 4s and Ga 4p. A shell may have gaps between its marks, so its centre is a mean and needn't be a level. Weight in a distant band can pull a mark far out, and the centre too.", "Densities of states are of both spins, and are converged to about 5%, except beside narrow peaks and in dips. Those at the Fermi level are averaged over about 0.1 eV, so beside a steep edge they take in its tail.", "The rest of the states lies in shells that aren't named, such as most elements' outer s, or in no orbital, as between the atoms. Most metals' empty p shells aren't projected on, so their neighbours' counts and shares take in part of that weight.", "The empty d shell of Ca is projected on for the shares, and not for the counts.", "The d shell of Ca is wide enough to take in part of the neighbours' states, so its weight at the Fermi level can be too high."], "caution": "The crystal's structure or ground state is in some doubt; see the notes after the results.", "values": {"filled_shells": {"Ag 4d": {"electrons_per_atom": 9.8, "centre_eV": -5.03, "lower_mark_eV": -5.7, "upper_mark_eV": -4.4}, "Ga 4s": {"electrons_per_atom": 1.3, "centre_eV": -6.3, "lower_mark_eV": -8.5, "upper_mark_eV": -2.3}, "Ga 4p": {"electrons_per_atom": 2.7, "centre_eV": -2.24, "lower_mark_eV": -6.2, "upper_mark_eV": -0.4}}, "states_at_the_fermi_level_per_eV_per_atom": 0.41, "mean_states_per_eV_per_atom_in_ranges_from_the_fermi_level": {"−1.5 to 0 eV": 0.49, "−0.3 to 0 eV": 0.43, "0 to 0.3 eV": 0.36, "0 to 1.5 eV": 0.36}, "shares_at_the_fermi_level_percent": {"Ga 4p": 60, "Ca 3d": 29, "Ag 4d": 3, "Ga 4s": 3, "the rest": 6}, "states_at_the_fermi_level_per_eV_per_atom_of_its_element": {"Ca 3d": 0.36, "Ag 4d": 0.068, "Ga 4s": 0.021, "Ga 4p": 0.5}}, "structure": {"cell": {"a": 7.422, "b": 9.029, "c": 15.663}, "sites": [["Ca", "8f", 0.25, 0.25, 0.25], ["Ca", "8g", 0.2438, 0, 0], ["Ag", "8i", 0, 0, 0.1676], ["Ga", "8i", 0, 0, 0.336], ["Ga", "16m", 0, 0.2462, 0.4175]], "relaxed_in": "r²SCAN", "starting_structure": "a calculated one from the Alexandria database"}, "ground_state": {"method": "r²SCAN", "program": "our DFT code", "energy_above_hull_meV_per_atom": 29, "magnetic_order": "none"}, "notes_on_the_results": {"notes": ["Within 1.5 eV of the Fermi level the density of states, per eV and atom and averaged over about 0.1 eV, is highest (0.69) at −0.70 eV. It stays above half of that from −2.23 to +0.18 eV, which reaches beyond those 1.5 eV. Within 1.5 eV of the Fermi level it is lowest (0.25) at +0.45 eV.", "The remaining notes are on the crystal's structure and ground state.", "Another structure of this formula, one from Alexandria in space group Cm, lies 19 meV per atom below the crystal."]}, "run_times": {"this_property": ["Our DFT code, r²SCAN single point with density of states, 2 runs (12 atoms, 7×7×7 k-mesh, 12×12×12 k-mesh for the density of states): 26 to 63 s each on 16 vCPUs.", "Of these, the runs added for the analysis of the shells (methods run: r²SCAN) used 17 vCPU-minutes.", "Of these, the runs added for the analysis of the Fermi level (methods run: r²SCAN) used 6.9 vCPU-minutes.", "A calculation may also rest on runs that weren't added for it."]}}